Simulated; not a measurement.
{"formula": "MgZrTi", "space_group": "P4/nmm", "property": "Bader charges", "method": {"name": "r²SCAN, with Bader's analysis of an all-electron density by linearised augmented plane waves (LAPW), on the structure that was relaxed by PAW", "program": "The DFT code, after a first analysis in the DFT code", "known_error": "LAPW is used since a first analysis by PAW showed a very flat density between the atoms. There a small change of the density can create, remove or multiply the electrons outside the atoms, and the DFT code warns that even a small error or strain can change an atom's charge by over 1 e. We give no figure for LAPW's own error, and these values are for one functional, one volume and one k-mesh, and for its default basis. A larger basis can still change or remove a faint maximum."}, "notes": ["A Bader charge is not an oxidation state: in a salt it's usually smaller, and in an alloy it also counts how the atoms share the space.", "Our own script averages the atoms' charges, and gives any maximum of the density on a bond between two like atoms of a non-metal or metalloid to those atoms.", "Electrons between the atoms, as in an electride, count as an atom's unless the density has a maximum there."], "values": {"mean_charges_e": {"Mg": 0.5, "Zr": -0.63, "Ti": 0.2}, "mean_basin_volumes_Å3": {"Mg": 16.7, "Zr": 28.9, "Ti": 16.8}, "electrons_outside_the_atoms_per_formula_unit": 0.07}, "structure": {"origin_choice": 2, "cell": {"a": 3.023, "c": 13.718}, "sites": [["Mg", "2c", 0.25, 0.25, 0.0894], ["Zr", "2c", 0.25, 0.25, 0.7254], ["Ti", "2c", 0.25, 0.25, 0.4299]], "relaxed_in": "r²SCAN", "starting_structure": "a calculated one from the Alexandria database"}, "ground_state": {"method": "r²SCAN", "program": "dft", "energy_above_hull_meV_per_atom": 31, "magnetic_order": "none"}, "notes_on_the_results": {"notes": ["The density has maxima away from the nuclei, whose 0.07 electrons per formula unit belong to no atom.", "Those maxima are faint: on the way to a nearby nucleus the density falls by at most 0.2%. The charges of a formula unit's atoms add up to the electrons outside the atoms, and so depend on them too.", "A run by PAW on the same build, with a cutoff of 700 eV, has 0.07 electrons per formula unit outside the atoms, and the same charges within 0.01 e."]}, "run_times": {"this_property": ["r²SCAN single point with Bader charges (6 atoms, 768 k-points): 33 s on 4 vCPUs (AMD EPYC).", "r²SCAN all-electron LAPW single point with Bader charges (6 atoms, 768 k-points): 71 s on 4 vCPUs (Intel Xeon).", "r²SCAN single point with Bader charges (6 atoms, 768 k-points, 700 eV cutoff): 21 s on 4 vCPUs (Intel Xeon).", "Together these used 8.3 vCPU-minutes."]}}